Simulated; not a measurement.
{"subject": "a clean grain boundary", "material": "Ta (bcc)", "boundary": "Σ5 (001) twist boundary", "method": "Plane-wave PAW DFT in our DFT code, at 0 K, without vibrations or spin–orbit coupling. The cell is a periodic bicrystal of 87 atoms, with two equivalent boundaries about 15 Å apart. r²SCAN relaxed its atoms (to 0.01 eV/Å, from a shaken start in place of the program's test for saddles) and its third vector, with the other two held at r²SCAN's bulk lattice. The boundary's energy is the bicrystal's excess over the perfect crystal, on the same k-points in the plane. The work of separation is the energy to part one boundary into two faces in the same repeat, so it has no plastic work and no larger reconstruction. The faces are as the cut leaves them, and may keep part of the boundary. r²SCAN relaxed the faces on a coarser mesh, and their energy is on the bicrystal's. The values in PBEsol and RPBE are single points on r²SCAN's structures, scaled evenly to each method's own bulk volume. The bicrystal's mesh has 72 k-points, a Gaussian smearing of 0.15 eV is extrapolated to none, and the smooth cutoff's middle is 450 eV in r²SCAN, 450 eV in PBEsol and 450 eV in RPBE. The search for lower electronic states was on for these energies.", "search": "Potentials only proposed the structures. 1,224 trials, many with annealing, varied the grains' slide and the boundary's number of atoms, in repeats of up to 2 coincidence cells. Most ran on the learned potential NEP89, and the learned potential PET-MAD ranked the best. The first two searches, which were independent, ended on the same energy. r²SCAN relaxed 2 candidates, and this is the lowest that ended soundly, or the simplest within 0.003 J/m² plus 0.7% of it. The cut is the weakest that the potential found among 66 flat and wavy ones, with the two weakest compared in r²SCAN.", "lab_check": "This sort missed its lab check, of clean boundaries in metals. The median of three of our higher-energy boundaries stood for a polycrystal. The energies were measured hot, and ours are at 0 K. Works of separation are unchecked.", "our_tests": "These are of samples from all our crystals. Of 62 boundaries searched again, about three times as long and from other seeds, 4 fell by 3 to 5% in energy and no other by over 1%. In 30, grains 1.7 times as thick changed the energy by 1.3% on average (at most 6.5%), and the excess volume by 0.03 Å (10% of its mean). Relaxing 13 again, with no symmetry and the program's own tolerances and test for saddles, left 12 within 0.5%, while one grain of the other transformed. On six, VASP's r²SCAN was within 3% of our DFT code's in the work of separation, and in the energy within 4%, or 0.003 J/m² for a twin of 0.02.", "geometry": {"disorientation_deg": 36.9, "lower_grain's_directions": {"x": "[310]", "y": "[-130]"}, "r²SCAN_lattice_constants_A": [3.305, 3.305, 3.305], "in_series": ["twist on (001), at 36.9° (the twist angle)"]}, "boundary_energy_J_m2": {"r²SCAN": 1.249, "PBEsol": 1.314, "RPBE": 1.132}, "r²SCAN_plain_faces": {"about": "r²SCAN relaxed the perfect crystal's slab, 14 Å thick or more and in its smallest repeat, at the flat cut on this plane that the potential found weakest. Where the grains' planes differ, it's the mean of their two slabs. The work to those faces is the work of that cleaving less the boundary's energy.", "work_of_cleaving_the_perfect_crystal_J_m2": 5.34, "work_of_separation_to_those_faces_J_m2": 4.09}, "r²SCAN_form": {"about": "A bond joins atoms within 3.99 Å. An atom is disturbed if its nearest shells, of twelve or more atoms, lie, as a root mean square, over a tenth of the shortest bond from their places in either grain. A hole's radius is the distance from its middle to the nearest nucleus. Counts are for one boundary.", "excess_volume_A3_per_A2": 0.31, "repeat_in_coincidence_cells": 1, "repeat's_area_A2": 54.6, "the_boundary's_plane_is": "no mirror or glide plane", "disturbed_atoms_per_nm2": 47.6, "net_bonds_missing_per_nm2": 7.3, "bonds_cut_in_separation_per_nm2": 51.3, "shortest_distances_A": {"bicrystal": {"Ta–Ta": 2.78}, "bulk": {"Ta–Ta": 2.86}}, "roomiest_hole's_radius_A": {"bicrystal": 2.12, "bulk": 1.85}}, "r²SCAN_sites": {"about": "The 9 most disturbed of the boundary's unlike sites, and then the bulk's.", "columns": ["element", "height_over_the_boundary_A", "in_each_repeat", "bonds", "shortest_bond_A", "mean_bond_A", "voronoi_volume_A3", "bader_charge_e"], "rows": [["Ta", 1.5, 4, 15, 2.81, 3.17, 19.4, 0.13], ["Ta", 0.0, 2, 16, 2.82, 3.24, 20.3, 0.21], ["Ta", 0.61, 4, 12, 2.8, 2.95, 18.1, -0.1], ["Ta", 2.07, 4, 13, 2.81, 3.02, 18.3, -0.05], ["Ta", 2.1, 2, 13, 2.8, 3.06, 17.9, -0.26], ["Ta", 3.77, 2, 13, 2.78, 3.0, 17.7, -0.09], ["Ta", 3.58, 4, 14, 2.83, 3.11, 19.4, 0.06], ["Ta", 3.64, 4, 14, 2.81, 3.09, 18.5, -0.01], ["Ta", 5.3, 4, 14, 2.78, 3.08, 17.9, -0.07], ["Ta", "bulk", null, 14, 2.86, 3.05, 18.0, 0.0]]}, "r²SCAN_other_forms": [{"repeat_in_coincidence_cells": 1, "boundary_energy_J_m2": 1.441, "excess_volume_A3_per_A2": 0.29}], "r²SCAN_structure": {"about": "The relaxed bicrystal, in Cartesian Å. One boundary lies at z = 14.68, and the other at about 1.", "cell": [[5.225, -5.225, 0.0], [5.225, 5.225, 0.0], [-2.071, 3.124, 29.366]], "atoms": ["Ta 6.16 0.81 0.22", "Ta 7.41 -1.87 0.23", "Ta 5.16 3.70 0.83", "Ta 3.19 0.49 0.83", "Ta 2.83 -2.52 1.42", "Ta 5.50 -3.76 1.43", "Ta 8.31 0.06 2.32", "Ta 5.24 -1.11 2.33", "Ta 5.74 1.61 2.89", "Ta 2.60 2.57 2.90", "Ta 1.57 -0.52 2.92", "Ta 7.97 2.55 4.38", "Ta 5.62 -3.61 4.40", "Ta 4.68 3.70 4.45", "Ta 3.67 0.50 4.47", "Ta 6.79 -0.52 4.60", "Ta 1.57 -0.53 6.06", "Ta 5.74 1.62 6.09", "Ta 2.62 2.58 6.11", "Ta 4.70 -1.55 6.13", "Ta 8.88 0.51 6.14", "Ta 0.51 1.56 7.74", "Ta 6.80 -0.52 7.75", "Ta 7.84 2.61 7.75", "Ta 3.65 0.52 7.76", "Ta 4.71 3.67 7.77", "Ta 1.57 -0.51 9.37", "Ta 5.75 1.55 9.38", "Ta 2.60 2.64 9.40", "Ta 4.71 -1.62 9.42", "Ta 8.88 0.53 9.45", "Ta 3.66 0.52 10.91", "Ta 6.78 -0.50 11.04", "Ta 0.55 1.53 11.06", "Ta 4.83 3.61 11.10", "Ta 7.71 2.68 11.13", "Ta 3.66 5.75 12.59", "Ta 2.62 2.66 12.61", "Ta 4.71 -1.61 12.62", "Ta 5.21 1.11 13.18", "Ta 2.14 -0.06 13.19", "Ta 4.95 3.76 14.07", "Ta 7.62 2.52 14.09", "Ta 7.26 -0.49 14.67", "Ta 0.06 1.53 14.68", "Ta 3.05 1.87 15.28", "Ta 4.29 -0.81 15.29", "Ta 5.70 1.61 16.18", "Ta 1.64 -0.55 16.18", "Ta 4.14 4.18 16.74", "Ta 8.42 2.09 16.75", "Ta 1.05 3.13 16.78", "Ta 3.20 1.96 18.25", "Ta 4.13 -0.93 18.26", "Ta 2.07 5.24 18.32", "Ta 0.03 1.02 18.32", "Ta 6.28 3.13 18.45", "Ta 1.05 3.13 19.93", "Ta 4.14 4.19 19.95", "Ta 8.41 2.07 19.96", "Ta 5.25 1.04 19.98", "Ta 2.08 0.00 19.98", "Ta 3.15 2.08 21.59", "Ta 6.27 3.13 21.59", "Ta 4.20 -1.05 21.60", "Ta 0.01 1.04 21.62", "Ta 2.09 5.21 21.62", "Ta 1.06 3.14 23.25", "Ta 8.37 2.08 23.26", "Ta 4.18 4.17 23.27", "Ta 2.11 0.00 23.28", "Ta 5.23 1.04 23.29", "Ta 6.30 3.13 24.89", "Ta 3.13 2.08 24.90", "Ta -0.03 1.05 24.91", "Ta 4.23 -1.06 24.92", "Ta 2.10 5.22 24.94", "Ta 2.10 -0.01 26.42", "Ta 3.12 7.33 26.55", "Ta 1.09 3.11 26.56", "Ta 4.24 4.05 26.61", "Ta 5.18 1.16 26.63", "Ta 2.10 5.22 28.09", "Ta 5.19 6.26 28.13", "Ta 4.24 -1.06 28.13", "Ta 6.74 3.67 28.69", "Ta 2.68 1.51 28.70"]}, "notes_on_the_results": {"doubts": ["In r²SCAN the cleaved cell is spin-polarised."]}, "run_times": ["search for the boundary's low forms, on the learned potential NEP89 (in LAMMPS) and the learned potential PET-MAD, 2 runs: 372 to 519 s each on 16 vCPUs (AMD EPYC).", "r²SCAN relaxation of the bulk, in our DFT code (1 atoms): 16 s on 16 vCPUs (AMD EPYC).", "r²SCAN relaxation of one form of the boundary, with single points of it and of the perfect crystal, in our DFT code, 2 runs (87 to 89 atoms): 861 to 1,446 s each on 16 vCPUs (AMD EPYC, Intel Xeon).", "r²SCAN single points of the bicrystal and the perfect crystal, in our DFT code, in which at least one calculation stopped for want of memory: 1,448 s on 16 vCPUs (AMD EPYC 9R45).", "r²SCAN single points of the bicrystal and the perfect crystal, in our DFT code, 2 runs (87 to 89 atoms): 100 to 116 s each on one H100.", "search for the weakest cut, on the learned potential PET-MAD (87 atoms): 61 s on 16 vCPUs (AMD EPYC).", "r²SCAN relaxation and single point of the cleaved cell, in our DFT code, 2 runs (87 atoms): 73 to 122 s each on one H100.", "PBEsol relaxation of the bulk, in our DFT code (1 atoms): 15 s on 16 vCPUs (AMD EPYC).", "PBEsol single points of the bicrystal and the perfect crystal, in our DFT code (87 atoms): 57 s on one H100.", "PBEsol single point of the cleaved cell, in our DFT code (87 atoms): 33 s on one H100.", "RPBE relaxation of the bulk, in our DFT code (1 atoms): 19 s on 16 vCPUs (AMD EPYC).", "RPBE single points of the bicrystal and the perfect crystal, in our DFT code (87 atoms): 65 s on one H100.", "RPBE single point of the cleaved cell, in our DFT code (87 atoms): 38 s on one H100.", "search for the perfect crystal's weakest flat cut, on the learned potential PET-MAD (9 atoms): 16 s on 8 vCPUs (Intel Xeon).", "r²SCAN relaxation and single point of the cleaved cell, in our DFT code (9 atoms): 139 s on 8 vCPUs (Intel Xeon)."]}